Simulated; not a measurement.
{"material": "amorphous In₆₈Ga₃₂ oxide", "nominal_atomic_percent": {"Ga": 12.8, "In": 27.2, "O": 60.0}, "how_its_cells_were_made": "The learned potential PET-MAD-S 1.6 cooled 6 melts of about 100 atoms (starting temperature 3200 to 3800 K) at 72 to 250 K/ps, with its pressure corrected to DFT's, to 45% of their starting temperature, and then to 300 K in a few ps. VASP, in r²SCAN+rVV10 without spin, then relaxed each glass's atoms and volume at 0 K. Springs kept the hot anions from pairing. So fast a quench leaves more disorder than a real glass has, and the composition may really crystallise or unmix.", "cell": "Number 2 of 6. One cell's values scatter about the glass's.", "atoms_in_the_cell": {"Ga": 13, "In": 27, "O": 60}, "structure": {"method": "A learned potential's quench, last relaxed in r²SCAN+rVV10 by our DFT code.", "cubic_cell_side_angstrom": 10.906, "positions_angstrom": {"Ga": [[6.16, 7.54, 8.56], [9.14, 7.36, 10.43], [9.24, 10.37, 0.48], [6.89, 6.35, 1.81], [5.6, 2.36, 8.55], [10.75, 4.47, 10.4], [2.49, 4.03, 9.03], [8.49, 5.78, 4.69], [0.7, 5.3, 4.71], [5.95, 8.71, 3.54], [4.56, 7.12, 5.92], [4.22, 4.16, 6.56], [8.33, 5.33, 8.3]], "In": [[3.72, 5.87, 3.27], [2.48, 1.44, 7.47], [2.98, 6.85, 10.43], [10.08, 0.41, 6.1], [7.69, 0.66, 3.37], [1.62, 1.19, 0.15], [3.11, 8.84, 2.55], [2.74, 3.77, 1.2], [9.29, 8.16, 6.93], [6.43, 9.35, 0.18], [10.49, 3.27, 2.66], [3.74, 9.77, 9.1], [1.62, 6.74, 7.67], [7.95, 10.87, 8.39], [0.43, 9.74, 9.0], [0.59, 10.61, 2.69], [2.48, 2.16, 4.21], [10.54, 3.72, 6.96], [9.0, 8.75, 3.45], [4.45, 0.52, 1.63], [7.39, 3.25, 5.94], [0.48, 6.64, 2.08], [6.08, 3.38, 3.0], [2.12, 9.53, 5.89], [5.74, 4.79, 10.61], [5.16, 0.58, 5.58], [7.96, 2.43, 0.57]], "O": [[3.89, 0.57, 3.81], [1.35, 5.64, 9.48], [1.18, 1.79, 2.61], [3.48, 2.0, 0.64], [8.03, 9.94, 1.85], [7.06, 4.52, 1.36], [3.29, 5.22, 7.74], [10.08, 0.34, 8.28], [3.93, 3.74, 3.01], [5.07, 6.2, 1.66], [10.58, 8.55, 2.18], [4.42, 7.89, 4.15], [2.5, 7.16, 1.48], [6.44, 1.97, 4.63], [6.28, 1.59, 1.86], [6.54, 10.14, 4.46], [0.3, 5.7, 6.46], [7.28, 7.41, 3.27], [0.8, 3.46, 4.75], [3.7, 4.85, 10.52], [9.63, 4.18, 8.87], [3.7, 2.47, 5.91], [1.38, 3.25, 10.45], [5.89, 3.75, 7.27], [8.54, 5.0, 6.48], [9.82, 3.31, 0.61], [9.83, 9.04, 10.27], [6.56, 2.99, 9.97], [1.28, 0.6, 5.87], [2.07, 8.38, 9.29], [4.97, 10.69, 10.47], [9.16, 6.98, 8.58], [1.69, 9.36, 3.94], [10.0, 5.33, 3.64], [7.1, 4.67, 4.29], [2.44, 10.4, 1.36], [9.7, 10.7, 4.02], [10.73, 0.38, 0.83], [3.06, 7.85, 6.65], [10.18, 6.12, 0.35], [3.74, 10.57, 7.02], [1.09, 4.65, 1.95], [8.48, 9.98, 6.53], [1.82, 6.46, 3.92], [6.34, 1.02, 7.5], [6.1, 7.5, 6.75], [1.37, 3.12, 7.77], [5.16, 9.31, 1.96], [9.16, 7.45, 5.06], [7.14, 9.02, 9.09], [8.61, 2.38, 2.74], [3.8, 2.57, 8.71], [9.23, 2.31, 6.17], [7.52, 7.45, 0.46], [4.72, 7.87, 9.7], [0.44, 8.69, 7.1], [2.01, 0.21, 9.21], [4.4, 5.42, 5.23], [6.76, 5.85, 9.12], [7.98, 0.48, 10.47]]}}, "density": {"method": "The volume that VASP's r²SCAN+rVV10 gave after the learned potential's quench.", "known_error": "It was 4% from the measured density (root mean square) in 45 oxide glasses and dense films.", "g_per_cm3": 6.36}, "thermal_conductivity": {"method": "Calculated by the harmonic theory of Allen and Feldman, in r²SCAN+rVV10 without spin, by our plane-wave PAW DFT code. That relaxed the cell's atoms again at its volume, to 0.003 eV/Å, and found its force constants by perturbation theory, at 500 eV and Γ. They were interpolated to 4×4×4 wavevectors, with the long-ranged forces of the Born charges. A mode's diffusivity sums its couplings to the others by the heat flux, and we gave that sum's delta function a Gaussian's standard deviation of 1 meV, which is four spacings of the lower half of the modes. The modes have Bose–Einstein statistics, and the structure is frozen at every temperature. Anharmonicity, the long free paths of sound waves, any electrons' heat and a film's interfaces are left out.", "known_error": "It usually reads low, and it failed its check on films. For about 55 bulk oxide glasses at room temperature, it gave a median 0.8 of the measured value, and 0.65 to 1.1 for eight in ten. About a quarter of those were measured as diffusivities, which we multiplied by our own heat capacities. For 19 oxide and nitride films the median was 0.8 too, but that range was 0.5 to 1.6, and it predicted the changes between one laboratory's films no better than assuming none. In–Zn and In–Ga–Zn oxides read 0.45 to 0.75, and no oxide of Hf or Zr could be checked. Other temperatures are nearly unchecked, and the cold values can be much lower still, as Si₃N₄'s was at 100 K.", "at_300_k_w_per_m_k": 0.751, "along_x_y_and_z_at_300_k_w_per_m_k": [0.723, 0.777, 0.754], "by_temperature_w_per_m_k": {"100 K": 0.436, "150 K": 0.565, "200 K": 0.652, "250 K": 0.711, "300 K": 0.751, "400 K": 0.801, "500 K": 0.827, "600 K": 0.843}}, "dielectric_response": {"method": "Perturbation theory in r²SCAN+rVV10 by our DFT code, on a shifted 2×2×2 mesh, with the ions' part from the harmonic modes at Γ. One soft mode can dominate that part in a cell.", "known_error": "These weren't themselves checked against measurements. In 356 oxide cells both constants were a median 2% above those of a method in VASP, whose static constant erred by about 25% against measured oxides. That one was 1.6 to 1.8 times too high for five of nine films with much La or Zr, and only 0.4 to 0.6 of the four highest measured constants, those of Nb₂O₅, SrTa₂O₆, LaLuO₃ and a bismuth borate.", "electronic_dielectric_constant": 4.25, "static_dielectric_constant": 16.9, "mean_born_charges_e": {"Ga": 2.94, "In": 3.24, "O": -2.1}}, "notes_on_the_results": {"remarks": ["2 of the 6 melts showed Bragg peaks at first, and ended amorphous only when cooled again, faster."]}, "run_times": ["r²SCAN+rVV10 relaxation, perturbation theory with a field and Allen–Feldman sums in our DFT code (100 atoms): 677 s on 16 vCPUs (AMD EPYC)."]}